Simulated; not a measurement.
{"formula": "Co3PtN", "space_group": "Pm-3m", "property": "relaxed structure and formation energy", "method": {"name": "r²SCAN", "program": "our DFT code", "known_error": "On magnetic metals in our tests, it missed measured formation enthalpies by 0.08 eV per atom and volumes by 2% on average. Its competing phases and elements may have used any of our builds. Put on one zero, their energies agreed within 0.13 meV per atom in nine of ten, but about one magnetic run in fifty ended in another state."}, "notes": ["A learned potential took the relaxation's first steps, and DFT finished it. No distortion of lower symmetry was looked for, except any that an order of spins or orbitals brings, so the crystal may be unstable against one.", "The values with spin–orbit coupling rest on a further run, with no atom moved and the spins started along c. All the others leave it out. In our tests on six compounds, our DFT code and VASP differed by 0.01 eV per atom on average in the coupling's effect on the formation energy.", "The hull is built from a list of measured and predicted phases of these elements, in the same method. Most of those were relaxed by a learned potential and then loosely by DFT, which in a few left the potential's cell as it was.", "In our tests the cohesive energies of 22 transition metals missed by 0.4 eV per atom on average, and a compound carries its elements' errors in proportion.", "The states at the Fermi level are averaged over about 0.1 eV.", "Our list of phases has no other structure of this formula, so none was compared.", "r²SCAN can give a metal moments that are too large, or that the real one lacks, and can choose the wrong order."], "values": {"formation_energy_eV_per_atom": -0.038, "energy_above_hull_meV_per_atom": 58, "cohesive_energy_eV_per_atom": 4.97, "band_gap_eV": 0.0, "states_at_fermi_level_per_eV_per_atom": 0.86, "unenhanced_sommerfeld_coefficient_mJ_per_K2_per_mol_of_atoms": 2.02, "density_g_per_cm3": 11.76, "volume_Å3_per_atom": 10.89, "magnetic_order": "ferromagnetic", "kind_of_order_is_decided_in_this_method": true, "net_moment_μB_per_formula_unit": 5.59, "formation_energy_with_spin_orbit_eV_per_atom": -0.026, "band_gap_with_spin_orbit_eV": 0.0, "states_at_fermi_level_with_spin_orbit_per_eV_per_atom": 0.9, "dimensions_of_bonding": 3, "is_polar": false, "nearest_neighbours_Å": {"Co–N": 1.9, "Co–Pt": 2.68}, "neighbours": {"Co": "2 N at 1.90 Å (180° apart), 8 Co at 2.68 Å and 4 Pt at 2.68 Å", "Pt": "12 Co at 2.68 Å [cuboctahedron]", "N": "6 Co at 1.90 Å [NCo₆ octahedron]"}, "shortest_distances_of_other_pairs_Å": {"Pt–Pt": 3.79}, "lowest_mixture_of_other_formulas": [{"formula": "Co3Pt", "space_group": "P6_3/mmc", "share_of_atoms": 0.8, "formation_energy_eV_per_atom": -0.117, "structure_is_from": "the Materials Project"}, {"formula": "N2", "space_group": "Pa-3", "share_of_atoms": 0.2, "formation_energy_eV_per_atom": -0.016, "structure_is_from": "the Materials Project"}], "energy_above_that_mixture_meV_per_atom": 58}, "structure": {"cell": {"a": 3.791}, "sites": [["Co", "3c", 0, 0.5, 0.5], ["Pt", "1a", 0, 0, 0], ["N", "1b", 0.5, 0.5, 0.5]], "relaxed_in": "r²SCAN", "before_relaxation": {"source": "a calculated one from the Open Quantum Materials Database", "space_group": "Pm-3m", "cell": {"a": 3.8}, "sites": [["Co", "3c", 0, 0.5, 0.5], ["Pt", "1a", 0, 0, 0], ["N", "1b", 0.5, 0.5, 0.5]]}}, "notes_on_the_results": {"notes": ["The formation energy is relative to ferromagnetic fcc Co (lower in r²SCAN than its usual form), fcc Pt and N₂ molecules.", "The relaxed crystal is itself among the listed phases, one built by analogy with a form of Fe₃PtN."]}, "run_times": {"relaxation_and_ground_state": ["The learned potential PET-OMat, first guess at the structure, which DFT may not use (5 atoms): 7 s on 4 vCPUs (Intel Xeon).", "Our DFT code, r²SCAN single point, 12 runs: from 4 s (5 atoms, 864 k-points, light settings) to 52 s (10 atoms, 810 k-points, spin-polarised) on 4 vCPUs (AMD EPYC), summing to 3.4 min.", "Our DFT code, r²SCAN single point (20 atoms, 256 k-points, spin-polarised, light settings): 14 s on 16 vCPUs (AMD EPYC).", "Our DFT code, r²SCAN relaxation, 2 runs (5 atoms, 686 k-points, spin-polarised): 18 s (5 steps) and 23 s (6 steps) on 4 vCPUs (AMD EPYC).", "Our DFT code, r²SCAN relaxation (10 atoms, 384 k-points, spin-polarised, 7 steps): 15 s on 16 vCPUs (AMD EPYC).", "Our DFT code, r²SCAN single point with band energies (5 atoms, 1,458 k-points, bands at 140 k-points, spin-polarised): 17 s on 4 vCPUs (AMD EPYC).", "Our DFT code, r²SCAN single point with density of states (5 atoms, 500 k-points, 4,000-point k-mesh for the density of states, spin-polarised): 14 s on 4 vCPUs (AMD EPYC).", "Our DFT code, r²SCAN+SOC single point with density of states (5 atoms, 500 k-points, 4,000-point k-mesh for the density of states): 19 s on 16 vCPUs (AMD EPYC).", "Together these used 32 vCPU-minutes."]}}